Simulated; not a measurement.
{"formula": "AgHg2BSe4", "space_group": "I-4", "property": "dielectric response", "method": {"name": "r²SCAN perturbation theory for the field, and r²SCAN+rVV10 finite displacements for the vibrations, at 0 K", "program": "dft", "known_error": "In our tests against measurements, in r²SCAN, electronic permittivities were typically 5% off (81 crystals)."}, "notes": ["The remaining notes are on the crystal's structure and ground state.", "r²SCAN+rVV10 puts Cu's and Ag's filled d levels too high, so such a compound's gap is typically 0.6 to 1.1 eV too narrow, and can close.", "With spin–orbit coupling a gap in r²SCAN+rVV10 is usually too narrow, so it needn't be nearer the real one than the gap without."], "caution": "Some of these results are doubtful; see the notes after them.", "values": {"static_permittivity": null, "electronic_permittivity": null, "ionic_permittivity": null, "refractive_index": null, "principal_refractive_indices": null, "birefringence": null, "reflectance_below_the_gap": null, "electronic_polarisability_Å3_per_formula_unit": null, "static_permittivity_tensor": null, "electronic_permittivity_tensor": null, "born_charges_e": null, "infrared_active_frequencies_cm-1": null, "permittivity_that_each_adds": null, "other_optical_frequencies_cm-1": null, "highest_polar_longitudinal_frequency_cm-1": null}, "structure": {"cell": {"a": 5.777, "c": 11.376}, "sites": [["Ag", "2a", 0, 0, 0], ["Hg", "2b", 0, 0, 0.5], ["Hg", "2c", 0, 0.5, 0.25], ["B", "2d", 0, 0.5, 0.75], ["Se", "8g", 0.1994, 0.2916, 0.8583]], "relaxed_in": "r²SCAN+rVV10", "starting_structure": "a calculated one from the Alexandria database"}, "ground_state": {"method": "r²SCAN+rVV10", "program": "dft", "energy_above_hull_meV_per_atom": 49, "magnetic_order": "none"}, "notes_on_the_results": {"notes": ["The numbers that follow are only as calculated, and are too unsure to count as results. In r²SCAN+rVV10 the least direct gap is only 0.10 eV, under our limit of 0.3 eV, below which the response to a field may not be converged.", "Electronic permittivity ε∞, with the ions held: 13.88 in the plane of a and b and 10.59 along c, with a mean of 12.79. Well below the gap and above the vibrations, the mean gives a refractive index of 3.576, and the birefringence is 0.472, with the lower index for a field along c. The least direct gap is only 0.10 eV in r²SCAN, whose gaps are usually too narrow, so the electronic permittivity and the figures that follow from it may be too large. In our tests r²SCAN's ε∞ was 7% above measurement in GaAs, but 29% in Cu₂O, whose band edge has d states.", "Born charges in e, as means over directions: Ag +1.33, Hg1 +2.94 (principal values +2.77, +2.77 and +3.28), Hg2 +2.97 (principal values +1.88, +3.52 and +3.52), B +1.63 (principal values +1.29, +1.80 and +1.80), Se −2.22 (principal values −3.35, −1.83 and −1.47).", "The static permittivity is too unsure to count as a result. A polar vibration, at 5 cm⁻¹, is too near zero to tell whether the crystal would distort, since for such a vibration a real frequency under 20 cm⁻¹ can't be told from an imaginary one. As calculated, the static permittivity would be 32.4 in the plane of a and b and 19.3 along c, with a mean of 28.0. The polar vibrations' mean frequency, weighted by what each adds and taken over inverse squares, is only roughly 7 cm⁻¹.", "Optical vibrations at Γ, without the longitudinal shift, in cm⁻¹: 5* (×2), 38*, 44*, 59* (×2), 114* (×2), 128*, 162, 162* (×2), 174, 187*, 197* (×2), 207*, 230, 509* (×2), 542*. Those marked * are infrared-active. The lowest optical vibration's kinetic energy is 69% Hg, 19% Se and 12% Ag, and the highest one's 94% B. With the field that a long polar wave brings, the highest frequency in any direction is 547 cm⁻¹.", "Spin–orbit coupling closes the gap in r²SCAN+rVV10, so these values, which leave it out, may be far off."]}, "run_times": {"this_property": ["r²SCAN+rVV10 finite-difference Γ-point phonons with their ground state, 2 runs (8 atoms): 1.8 min (200 k-points) and 7.2 min (800 k-points) on 16 vCPUs (AMD EPYC).", "r²SCAN DFPT permittivity and Born charges with their ground state (8 atoms, 200 k-points, 600-point k-mesh for the density and further k-points of its own for the field's response): 2.1 min on 16 vCPUs (AMD EPYC).", "Together these used 3.0 vCPU-hours."]}}